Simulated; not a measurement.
{"material": "amorphous Sn₄₆Ga₃₅Zn₁₉ oxide", "nominal_atomic_percent": {"Ga": 13.28, "O": 62.05, "Sn": 17.46, "Zn": 7.21}, "how_its_cells_were_made": "The learned potential PET-MAD-S 1.6 cooled 6 melts of about 102 atoms (starting temperature 3200 to 3800 K) at 71 to 84 K/ps, with its pressure corrected to DFT's, to 45% of their starting temperature, and then to 300 K in a few ps. VASP, in r²SCAN+rVV10 without spin, then relaxed each glass's atoms and volume at 0 K. Springs kept the hot anions from pairing. So fast a quench leaves more disorder than a real glass has, and the composition may really crystallise or unmix.", "cell": "Number 2 of 6. One cell's values scatter about the glass's.", "atoms_in_the_cell": {"Ga": 14, "O": 65, "Sn": 18, "Zn": 8}, "structure": {"method": "A learned potential's quench, last relaxed in r²SCAN+rVV10 by our DFT code.", "cubic_cell_side_angstrom": 10.922, "positions_angstrom": {"Ga": [[8.78, 5.9, 5.64], [9.29, 4.91, 10.36], [2.96, 2.32, 5.41], [10.66, 3.65, 4.42], [7.08, 8.55, 10.13], [3.95, 3.94, 2.4], [1.6, 2.2, 2.76], [5.57, 5.92, 4.94], [0.63, 2.84, 0.22], [1.08, 5.67, 1.91], [5.95, 0.31, 9.23], [1.82, 7.76, 7.34], [3.85, 10.79, 3.37], [4.83, 6.09, 10.23]], "O": [[7.71, 4.19, 9.7], [10.15, 0.1, 3.8], [8.33, 6.5, 7.29], [0.85, 4.75, 0.21], [4.05, 1.08, 9.71], [4.17, 0.73, 4.95], [0.28, 7.26, 6.44], [1.05, 9.5, 5.03], [10.28, 4.94, 5.55], [10.4, 8.71, 2.61], [0.94, 6.59, 3.65], [9.06, 2.87, 3.86], [9.03, 8.07, 9.76], [2.07, 1.01, 6.6], [10.36, 5.55, 8.94], [2.52, 6.08, 7.7], [1.42, 10.14, 0.39], [2.35, 3.75, 8.91], [6.29, 7.05, 3.3], [6.05, 7.77, 5.85], [5.87, 9.94, 10.85], [4.74, 9.17, 3.77], [1.09, 1.68, 9.83], [0.96, 7.68, 9.04], [9.47, 0.95, 6.09], [2.54, 4.14, 5.81], [9.82, 10.17, 0.5], [0.87, 2.16, 4.66], [2.04, 0.25, 2.97], [4.73, 0.46, 1.86], [9.35, 0.78, 8.95], [7.22, 10.45, 5.63], [0.95, 10.22, 8.27], [3.35, 9.43, 9.65], [8.8, 7.58, 4.63], [9.58, 9.19, 7.05], [9.17, 6.05, 0.91], [3.84, 6.74, 4.51], [6.02, 7.2, 9.39], [7.63, 8.25, 1.01], [7.46, 10.14, 3.05], [0.59, 4.03, 2.8], [6.78, 2.01, 4.84], [7.68, 1.58, 2.33], [3.01, 6.47, 10.35], [3.37, 8.6, 1.46], [7.56, 4.24, 1.87], [5.37, 6.27, 1.04], [4.87, 10.78, 7.63], [4.87, 3.37, 0.91], [0.09, 1.62, 1.71], [6.81, 1.45, 10.6], [2.98, 5.56, 2.28], [5.25, 5.49, 6.73], [7.14, 9.79, 8.72], [3.18, 2.73, 3.54], [0.68, 7.26, 0.79], [2.39, 2.79, 1.02], [4.75, 4.42, 9.35], [7.0, 1.35, 7.79], [3.04, 8.96, 6.9], [5.24, 4.44, 3.68], [4.37, 2.61, 6.77], [7.31, 5.09, 4.97], [9.7, 3.14, 10.92]], "Sn": [[3.75, 4.43, 7.44], [7.08, 3.61, 3.67], [6.66, 0.18, 1.35], [8.41, 10.7, 7.46], [4.32, 7.24, 2.53], [2.91, 10.68, 8.07], [6.97, 8.7, 4.34], [9.64, 8.03, 0.8], [0.27, 10.52, 2.1], [10.78, 8.02, 4.52], [2.16, 8.28, 10.78], [1.43, 5.55, 9.37], [9.89, 7.48, 8.07], [3.59, 2.91, 10.33], [0.04, 0.04, 9.86], [5.65, 1.12, 6.27], [8.34, 0.81, 4.23], [0.41, 0.37, 5.58]], "Zn": [[2.22, 5.57, 4.64], [6.63, 3.55, 0.23], [8.29, 2.33, 9.41], [9.22, 2.77, 1.82], [7.27, 6.29, 1.63], [6.44, 6.79, 7.58], [4.19, 8.48, 5.53], [3.87, 10.49, 0.32]]}}, "density": {"method": "The volume that VASP's r²SCAN+rVV10 gave after the learned potential's quench.", "known_error": "It was 4% from the measured density (root mean square) in 45 oxide glasses and dense films.", "g_per_cm3": 5.96}, "thermal_conductivity": {"method": "Calculated by the harmonic theory of Allen and Feldman, in r²SCAN+rVV10 without spin, by our plane-wave PAW DFT code. That relaxed the cell's atoms again at its volume, to 0.003 eV/Å, and found its force constants by perturbation theory, at 500 eV and Γ. They were interpolated to 4×4×4 wavevectors, with the long-ranged forces of the Born charges. A mode's diffusivity sums its couplings to the others by the heat flux, and we gave that sum's delta function a Gaussian's standard deviation of 1 meV, which is four spacings of the lower half of the modes. The modes have Bose–Einstein statistics, and the structure is frozen at every temperature. Anharmonicity, the long free paths of sound waves, any electrons' heat and a film's interfaces are left out.", "known_error": "It usually reads low, and it failed its check on films. For about 55 bulk oxide glasses at room temperature, it gave a median 0.8 of the measured value, and 0.65 to 1.1 for eight in ten. About a quarter of those were measured as diffusivities, which we multiplied by our own heat capacities. For 19 oxide and nitride films the median was 0.8 too, but that range was 0.5 to 1.6, and it predicted the changes between one laboratory's films no better than assuming none. In–Zn and In–Ga–Zn oxides read 0.45 to 0.75, and no oxide of Hf or Zr could be checked. Other temperatures are nearly unchecked, and the cold values can be much lower still, as Si₃N₄'s was at 100 K.", "at_300_k_w_per_m_k": 0.83, "along_x_y_and_z_at_300_k_w_per_m_k": [0.842, 0.809, 0.84], "by_temperature_w_per_m_k": {"100 K": 0.446, "150 K": 0.601, "200 K": 0.706, "250 K": 0.779, "300 K": 0.83, "400 K": 0.893, "500 K": 0.927, "600 K": 0.948}}, "dielectric_response": {"method": "Perturbation theory in r²SCAN+rVV10 by our DFT code, on a shifted 2×2×2 mesh, with the ions' part from the harmonic modes at Γ. One soft mode can dominate that part in a cell.", "known_error": "These weren't themselves checked against measurements. In 356 oxide cells both constants were a median 2% above those of a method in VASP, whose static constant erred by about 25% against measured oxides. That one was 1.6 to 1.8 times too high for five of nine films with much La or Zr, and only 0.4 to 0.6 of the four highest measured constants, those of Nb₂O₅, SrTa₂O₆, LaLuO₃ and a bismuth borate.", "electronic_dielectric_constant": 4.0, "static_dielectric_constant": 13.6, "mean_born_charges_e": {"Ga": 3.04, "O": -2.04, "Sn": 4.01, "Zn": 2.18}}, "run_times": ["r²SCAN+rVV10 relaxation, perturbation theory with a field and Allen–Feldman sums in our DFT code (105 atoms): 805 s on 16 vCPUs (AMD EPYC)."]}